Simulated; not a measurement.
{"formula": "Ca2CuO3", "space_group": "Immm", "property": "sound speeds, the Debye temperature, and rough estimates of the thermal conductivity", "method": {"name": "Christoffel's equation for sound, starting from the crystal as relaxed in r²SCAN+rVV10", "program": "dft", "run_in": "r²SCAN+rVV10", "by_quantity": ["Debye temperature, longitudinal speed of sound, transverse speed of sound: r²SCAN+rVV10, from the elastic constants"], "in_general": "The elastic constants, from strained cells in the ground state's own method, give the speeds and the Debye temperature. Cahill's model gives the conductivity of a glass, and Slack's formula a rough one for the crystal, with no scattering calculated and the anharmonicity guessed from Poisson's ratio. In our test on 51 measured crystals, with r²SCAN's elastic constants, Slack's was typically off by a factor of 2.6, either way. The ground state's own program gives the stresses. Our own scripts fit the elastic constants to them, and apply the published formulas."}, "structure": {"cell": {"a": 3.228, "b": 3.764, "c": 12.114}, "sites": [["Ca", "4i", 0, 0, 0.3504], ["Cu", "2a", 0, 0, 0], ["O", "2d", 0.5, 0, 0.5], ["O", "4i", 0, 0, 0.1605]], "relaxed_in": "r²SCAN+rVV10", "starting_structure": "a measured one from the Crystallography Open Database"}, "values": {"longitudinal_sound_speed_of_a_polycrystal_in_km/s": 7.25, "shear_sound_speed_of_a_polycrystal_in_km/s": 4.13, "Debye_mean_of_the_sound_speeds_in_km/s": 4.5, "highest_sound_speed_in_any_direction_in_km/s": 8.6, "lowest_sound_speed_in_any_direction_in_km/s": 3.27, "acoustic_impedance_of_a_polycrystal_in_MRayl": 31.3, "Debye_temperature_from_the_elastic_constants_in_K": 581, "least_lattice_thermal_conductivity_at_300_K_by_Cahill's_model_in_W/(m_K)": 1.29, "lattice_thermal_conductivity_at_300_K_by_Slack's_formula_in_W/(m_K)": 19.3}, "notes_on_the_results": {"notes": ["Sound, from the elastic constants by the DFT code's r²SCAN+rVV10: in a polycrystal 7.25 km/s lengthwise and 4.13 in shear, from a bulk modulus of 129 GPa, a shear modulus of 73.7 GPa and a density of 4.32 g/cm³. Its acoustic impedance is 31.3 MRayl.", "The three waves' speeds in km/s are 6.74, 3.38 and 3.27 along a; 8.22, 5.12 and 3.27 along b; 8.13, 5.12 and 3.38 along c. Over all directions they range from 3.27 to 8.60.", "Debye temperature: 581 K, from a mean speed of 4.50 km/s, which is over the single crystal's directions and weights the slowest waves most.", "Cahill's model gives 1.29 W/(m K) at 300 K for the conductivity that its lattice would have as a glass, which is roughly the least that it could have.", "Slack's formula gives 19 W/(m K) at 300 K, for 6 atoms in the primitive cell and a Grüneisen parameter of 1.55, which is only guessed from Poisson's ratio, 0.26. No scattering of phonons was calculated."]}, "run_times": {"this_calculation": ["r²SCAN+rVV10 relaxation in a fixed cell for the elastic constants, 9 runs (12 atoms, 135 k-points, spin-polarised): from 7 s (1 step) to 13 s (4 steps) on 16 vCPUs (AMD EPYC), summing to 87 s."]}}